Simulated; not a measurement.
{"formula": "C5H6N2O2S", "space_group": "P-1", "property": "band gap under pressure", "method": {"name": "r²SCAN+rVV10, from cells of slightly less and more volume with the shape and atoms relaxed, at 0 K", "program": "dft", "known_error": "In our tests of r²SCAN on nine mostly stiff crystals without moments, the gap's dE/d ln V was on average 1.0 eV from the measured one and its dE/dP 7 meV per GPa, though a soft crystal's error per GPa can be many times that."}, "notes": ["Its molecules, chains or layers are only weakly bound to one another, so the modulus, and any slope per GPa, is rough.", "The remaining notes are on the crystal's structure and ground state.", "In a crystal of molecules, the gap in r²SCAN+rVV10 was typically 35 to 45% narrower than by G₀W₀ in our tests."], "values": {"gap_slope_with_pressure_meV_per_GPa": null, "gap_slope_with_log_volume_eV": null, "least_direct_gap_slope_with_log_volume_eV": 1.94, "hydrostatic_bulk_modulus_GPa": 13.3}, "structure": {"cell": {"a": 4.956, "b": 6.881, "c": 9.616, "alpha": 108.04, "beta": 94.7, "gamma": 95.42}, "sites": [["C", "2i", 0.0578, 0.2966, 0.2546], ["C", "2i", 0.0885, 0.3018, 0.4008], ["C", "2i", 0.1465, 0.8407, 0.8445], ["C", "2i", 0.2755, 0.9486, 0.6436], ["C", "2i", 0.3152, 0.9677, 0.7921], ["H", "2i", 0.0591, 0.3443, 0.8484], ["H", "2i", 0.0805, 0.743, 0.3337], ["H", "2i", 0.1701, 0.8464, 0.9588], ["H", "2i", 0.2509, 0.404, 0.4791], ["H", "2i", 0.4043, 0.0473, 0.6005], ["H", "2i", 0.4737, 0.0819, 0.8638], ["O", "2i", 0.2703, 0.3855, 0.0423], ["O", "2i", 0.485, 0.465, 0.7035], ["N", "2i", 0.0785, 0.8168, 0.5482], ["N", "2i", 0.1121, 0.68, 0.2245], ["S", "2i", 0.2644, 0.4759, 0.1984]], "relaxed_in": "r²SCAN+rVV10", "starting_structure": "a measured one from the Crystallography Open Database"}, "ground_state": {"method": "r²SCAN+rVV10", "program": "dft", "energy_above_hull_meV_per_atom": 255, "band_gap_eV": 4.02, "magnetic_order": "none"}, "notes_on_the_results": {"notes": ["With 2% less and more volume (steps of 0.02 in ln V), and the shape and atoms relaxed, the pressure changes by +0.28 and −0.25 GPa, which is a bulk modulus of 13.3 GPa. Each 1% of volume changes a by 0.31%, b by 0.64% and c by 0.21%, and the angles too.", "The r²SCAN+rVV10 gap changes by −36 meV when squeezed and by +26 meV when stretched. Those make no single slope, as the bottom of the conduction bands moves to another k-point when squeezed. The squeezed side alone gives a dE/d ln V of 1.82 eV and the stretched side 1.28, and neither counts as a result.", "The least direct gap changes by −38 meV when squeezed and by +39 meV when stretched, so its dE/d ln V is 1.94 eV and its dE/dP is −146.6 meV per GPa."]}, "run_times": {"this_property": ["r²SCAN+rVV10 relaxation in a fixed cell, 11 runs (32 atoms, 140 k-points): from 16 s (1 step) to 63 s (8 steps) on 16 vCPUs, summing to 6.3 min.", "r²SCAN+rVV10 single point with band energies, 3 runs (32 atoms, 36 k-points): from 9 s (bands at 86 k-points) to 11 s (bands at 85 k-points) on 16 vCPUs (AMD EPYC), summing to 31 s.", "Together these used 1.8 vCPU-hours."]}}